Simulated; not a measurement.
{"formula": "C7H4ONBr", "space_group": "P2_1", "property": "relaxed structure and formation energy", "method": {"name": "r²SCAN+rVV10", "program": "dft", "known_error": "On molecular and organic crystals with hydrogen in our tests, none with a Hubbard U, it put 14 formation energies 0.1 eV per atom below their measured enthalpies, and made volumes 5% too small, on average. Its competing phases and elements may have used any of our builds. Put on one zero, their energies agreed within 0.13 meV per atom in nine of ten, but about one magnetic run in fifty ended in another state."}, "notes": ["The hull is built from a list of measured and predicted phases of these elements, in the same method. Most of those were relaxed by a learned potential and then loosely by DFT, which in a few left the potential's cell as it was.", "The formation energy leaves out zero-point energy, which matters with so much hydrogen.", "The cohesive energy is relative to free atoms, and not to free molecules.", "An organic compound can lie far above the hull and still keep, since its bonds change only over high barriers.", "A label such as C1 counts that element's sites, in the structure's order.", "The formation energy is relative to graphite, H₂ molecules, O₂ molecules, N₂ molecules and solid Br₂.", "Our list of phases has no other structure of this formula, so none was compared.", "In a crystal of molecules, the gap in r²SCAN+rVV10 was typically 35 to 45% narrower than by G₀W₀ in our tests."], "values": {"formation_energy_eV_per_atom": 0.054, "energy_above_hull_meV_per_atom": 459, "cohesive_energy_eV_per_atom": 5.12, "band_gap_eV": 2.78, "gap_is_direct": true, "least_direct_gap_eV": 2.78, "density_g_per_cm3": 2.08, "volume_Å3_per_atom": 11.27, "magnetic_order": "none", "dimensions_of_bonding": 0, "is_polar": true, "nearest_neighbours_Å": {"C–H": 1.08, "C–N": 1.33, "C–O": 1.33, "C–C": 1.36, "C–Br": 1.9}, "neighbours": {"C1": "3 C (1 at 1.37, 1 at 1.42 and 1 at 1.43 Å)", "C2, C3 and C4": "1 H at 1.08 Å and 2 C at 1.36 to 1.43 Å (C–C–C 117 to 122°)", "C5": "1 N at 1.33 Å and 2 C at 1.42 and 1.43 Å", "C6": "1 H at 1.08 Å, 1 O at 1.33 Å and 1 C at 1.37 Å (O–C–C 109°)", "C7": "2 C at 1.36 and 1.43 Å (123° apart) and 1 Br at 1.90 Å", "H1, H2, H3 and H4": "1 C at 1.08 Å", "O": "1 C at 1.33 Å and 1 N at 1.40 Å (C–O–N 111°)", "N": "1 C at 1.33 Å and 1 O at 1.40 Å (C–N–O 104°)", "Br": "1 C at 1.90 Å"}, "lowest_mixture_of_other_formulas": [{"formula": "C", "share_of_atoms": 0.464}, {"formula": "NH4Br", "space_group": "P-43m", "share_of_atoms": 0.429, "formation_energy_eV_per_atom": -0.6, "structure_is_from": "the Materials Project"}, {"formula": "CO2", "space_group": "Pa-3", "share_of_atoms": 0.107, "formation_energy_eV_per_atom": -1.384, "structure_is_from": "the Materials Project"}], "energy_above_that_mixture_meV_per_atom": 459}, "measured": ["Measured at 100 K: a = 3.826 Å, b = 9.615 Å, c = 8.996 Å and β = 97.95° (Farrugia et al., Acta Crystallographica E, 2007; COD 2213505). The relaxed volume is 3.8% smaller. In the measured cell, the relaxed fractional coordinates put every atom but H within 0.05 Å of its measured place, and every H within 0.18 Å. A measured place of H is often rough, above all where it was found with X-rays, which hardly see H and put it too near the atom that it is bonded to.", "Measured: volume 11.71 Å³/atom (100 K, diffraction)."], "structure": {"cell": {"a": 3.771, "b": 9.518, "c": 8.854, "beta": 96.94}, "sites": [["C", "2a", 0.0355, 0, 0.2877], ["C", "2a", 0.079, 0.2588, 0.2714], ["C", "2a", 0.109, 0.7492, 0.87], ["C", "2a", 0.1582, 0.4927, 0.8594], ["C", "2a", 0.1575, 0.132, 0.3525], ["C", "2a", 0.1626, 0.904, 0.3967], ["C", "2a", 0.2199, 0.6169, 0.9348], ["H", "2a", 0.154, 0.7909, 0.4058], ["H", "2a", 0.1675, 0.3592, 0.3189], ["H", "2a", 0.1761, 0.844, 0.9347], ["H", "2a", 0.2488, 0.393, 0.9084], ["O", "2a", 0.3403, 0.9714, 0.5145], ["N", "2a", 0.3409, 0.1164, 0.4892], ["Br", "2a", 0.4499, 0.6175, 0.1379]], "relaxed_in": "r²SCAN+rVV10", "before_relaxation": {"source": "a measured one from the Crystallography Open Database", "space_group": "P2_1", "cell": {"a": 3.826, "b": 9.615, "c": 8.996, "beta": 97.95}, "sites": [["C", "2a", 0.0442, 0, 0.2887], ["C", "2a", 0.078, 0.2565, 0.273], ["C", "2a", 0.111, 0.7477, 0.8662], ["C", "2a", 0.147, 0.4928, 0.8592], ["C", "2a", 0.1594, 0.1269, 0.353], ["C", "2a", 0.174, 0.9059, 0.3965], ["C", "2a", 0.215, 0.6141, 0.9319], ["H", "2a", 0.151, 0.8044, 0.405], ["H", "2a", 0.1539, 0.3435, 0.3159], ["H", "2a", 0.1759, 0.8304, 0.921], ["H", "2a", 0.2228, 0.4065, 0.904], ["O", "2a", 0.3479, 0.9738, 0.5159], ["N", "2a", 0.3408, 0.1191, 0.4895], ["Br", "2a", 0.4485, 0.6158, 0.1327]]}}, "notes_on_the_results": {"notes": ["DFT reaches this structure both by itself and after a learned potential has taken the relaxation's first steps. No distortion of lower symmetry was looked for, except any that an order of spins or orbitals brings, so the crystal may be unstable against one.", "The strongest bonds, judged by their lengths, form separate C₇H₄ONBr groups, and the shortest contact between those is H–H at 2.29 Å. Between atoms other than H it is N–Br at 3.30 Å.", "No moments survive from a start with parallel spins.", "The band gap is direct, at Γ."]}, "run_times": {"relaxation_and_ground_state": ["The learned potential PET-MAD, first guess at the structure, which DFT may not use (28 atoms): 18 s on 4 vCPUs (Intel Xeon).", "r²SCAN+rVV10 single point, 2 runs (28 atoms, 36 k-points, spin-polarised): 10 to 12 s each on 16 vCPUs (AMD EPYC).", "r²SCAN+rVV10 relaxation, 5 runs (28 atoms): from 9 s (36 k-points, 2 steps) to 22 s (36 k-points, 14 steps) on 16 vCPUs (AMD EPYC), summing to 68 s.", "r²SCAN+rVV10 single point with band energies, 2 runs (28 atoms, 36 k-points): 8 s (bands at 76 k-points) and 15 s (bands at 6 k-points) on 16 vCPUs (Intel Xeon).", "Together these used 31 vCPU-minutes."]}}